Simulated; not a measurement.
{"formula": "AcCmZr2O7", "space_group": "Imma", "property": "relaxed structure and formation energy", "method": {"name": "r²SCAN", "program": "dft", "known_error": "On compounds of Pa to Cm in our tests, with or without rVV10, it missed over 50 measured formation enthalpies by 0.07 to 0.08 eV per atom and 147 volumes by 2.2% on average."}, "notes": ["DFT took every step of the relaxation. No distortion of lower symmetry was looked for, except any that an order of spins or orbitals brings, so the crystal may be unstable against one.", "The values with spin–orbit coupling rest on a further run, with no atom moved and the spins started along c. All the others leave it out. With Pa to Cm we haven't tested the coupling's effect on the formation energy against measurement, and it can differ much between functionals and between programs.", "The hull is built from a list of measured and predicted phases of these elements, in the same method. Most of those were relaxed by a learned potential and then loosely by DFT, which in a few left the potential's cell as it was.", "In our tests the cohesive energies of 22 transition metals missed by 0.4 eV per atom on average, and a compound carries its elements' errors in proportion.", "In our tests the cohesive energies of Th to Cm missed by up to 1 eV per atom.", "The density takes Cm's mass number as 247.", "A label such as Zr1 counts that element's sites, in the structure's order.", "Our list of phases has no other structure of this formula, so none was compared.", "Nearly all the compounds of Cm from which the hull is built are copies of like elements' compounds, so a missing competing phase is likelier than usual.", "The gap in r²SCAN is typically 20 to 30% too narrow, by our tests.", "With spin–orbit coupling a gap in r²SCAN is usually too narrow, so it needn't be nearer the real one than the gap without.", "r²SCAN can choose the wrong magnetic order, or give one to a crystal that really has none."], "values": {"formation_energy_eV_per_atom": -3.714, "energy_above_hull_meV_per_atom": 3, "cohesive_energy_eV_per_atom": 7.22, "band_gap_eV": 3.51, "gap_is_direct": false, "least_direct_gap_eV": 3.65, "density_g_per_cm3": 8.0, "volume_Å3_per_atom": 14.49, "magnetic_order": "antiferromagnetic", "kind_of_order_is_decided_in_this_method": true, "net_moment_μB_per_formula_unit": 0.0, "formation_energy_with_spin_orbit_eV_per_atom": -3.705, "band_gap_with_spin_orbit_eV": 3.2, "dimensions_of_bonding": 3, "is_polar": false, "nearest_neighbours_Å": {"Zr–O": 2.1, "Cm–O": 2.28, "Ac–O": 2.42}, "neighbours": {"Ac": "8 O (2 at 2.42, 2 at 2.66 and 4 at 2.67 Å)", "Cm": "8 O (2 at 2.28, 4 at 2.63 and 2 at 2.66 Å, the nearest two 180° apart)", "Zr1 and Zr2": "6 O at 2.10 to 2.11 Å [ZrO₆ octahedron, angles 82 to 98°]", "O1": "2 Cm at 2.28 Å and 2 Ac at 2.42 Å", "O2": "2 Zr at 2.10 Å (131° apart) and 2 Ac at 2.66 Å", "O3": "2 Zr at 2.10 Å (131° apart) and 2 Cm at 2.66 Å", "O4": "2 Zr at 2.11 Å (131° apart), 1 Cm at 2.63 Å and 1 Ac at 2.67 Å"}, "shortest_distances_of_other_pairs_Å": {"Ac–Ac": 3.83, "Cm–Zr": 3.83, "Zr–Zr": 3.83, "Ac–Zr": 3.83, "Cm–Cm": 3.83, "Ac–Cm": 3.84}, "lowest_mixture_of_other_formulas": [{"formula": "Ac2Zr2O7", "space_group": "Fd-3m", "share_of_atoms": 0.5, "formation_energy_eV_per_atom": -3.772, "structure_is_by_analogy": true}, {"formula": "Cm2Zr2O7", "space_group": "Fd-3m", "share_of_atoms": 0.5, "formation_energy_eV_per_atom": -3.662, "structure_is_by_analogy": true}], "energy_above_that_mixture_meV_per_atom": 3}, "structure": {"cell": {"a": 7.658, "b": 7.669, "c": 10.861}, "sites": [["Ac", "4c", 0.25, 0.25, 0.25], ["Cm", "4a", 0, 0, 0], ["Zr", "4b", 0, 0, 0.5], ["Zr", "4d", 0.25, 0.25, 0.75], ["O", "4e", 0, 0.25, 0.1132], ["O", "4e", 0, 0.25, 0.4203], ["O", "4e", 0, 0.25, 0.8306], ["O", "16j", 0.208, 0.0457, 0.6232]], "relaxed_in": "r²SCAN", "before_relaxation": {"source": "a guess, made by putting other elements into another crystal's structure, with its cell estimated from like compounds, by learned potentials and a fit to DFT's volumes", "space_group": "Imma", "cell": {"a": 7.656, "b": 7.664, "c": 10.841}, "sites": [["Ac", "4c", 0.25, 0.25, 0.25], ["Cm", "4a", 0, 0, 0], ["Zr", "4b", 0, 0, 0.5], ["Zr", "4d", 0.25, 0.25, 0.75], ["O", "4e", 0, 0.25, 0.1157], ["O", "4e", 0, 0.25, 0.4202], ["O", "4e", 0, 0.25, 0.8304], ["O", "16j", 0.208, 0.0457, 0.6232]]}}, "notes_on_the_results": {"notes": ["Through its 8 O, Ac shares edges with 2 Ac, 4 Cm and 6 Zr. Through its 8 O, Cm shares edges with 4 Ac, 2 Cm and 6 Zr. Through its 6 O, Zr1 shares edges with 4 Ac and 2 Cm, and corners with 6 Zr (Zr–O–Zr 131°). Through its 6 O, Zr2 shares edges with 2 Ac and 4 Cm, and corners with 6 Zr (Zr–O–Zr 131°).", "The formation energy is relative to fcc Ac, antiferromagnetic distorted double hcp Cm, ω-Zr (lower in r²SCAN than its usual form) and O₂ molecules.", "The relaxed crystal is itself among the listed phases, one built by analogy with a form of LaNdZr₂O₇.", "Actinium and curium have no stable isotopes, so this crystal is radioactive.", "The band gap is indirect, from a point near k = (0.28, 0.48, 0.5) to Γ. The least direct gap lies at Γ. Here k is in the reciprocal axes of the conventional cell."]}, "run_times": {"relaxation_and_ground_state": ["r²SCAN single point, 4 runs (22 atoms, spin-polarised): from 64 s (3×3×3 k-mesh, light settings) to 93 s (48 k-points, light settings) on 4 vCPUs (Intel Xeon), summing to 5.1 min.", "r²SCAN single point, 8 runs (spin-polarised): from 21 s (22 atoms, 4×4×4 k-mesh, light settings) to 2.1 min (44 atoms, 32 k-points, light settings) on 16 vCPUs (Intel Xeon), summing to 6.8 min.", "r²SCAN relaxation (22 atoms, 3×3×3 k-mesh, spin-polarised, 4 steps): 37 s on 16 vCPUs (Intel Xeon).", "r²SCAN single point with band energies, 3 runs (22 atoms, spin-polarised): from 29 s (3×3×3 k-mesh, bands at 12 k-points) to 72 s (5×5×5 k-mesh, bands at 39 k-points) on 16 vCPUs, summing to 2.5 min.", "r²SCAN+SOC single point with band energies, 2 runs (22 atoms, 3×3×3 k-mesh): 2.2 min (bands at 12 k-points) and 12 min (with a search for the band edges over many further k-points) on 16 vCPUs (Intel Xeon).", "Together these used 6.7 vCPU-hours."]}}